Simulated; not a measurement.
{"formula": "Cs2NaScCl6", "space_group": "Fm-3m", "property": "refractive index and optical absorption", "method": {"name": "r²SCAN+rVV10 by independent particles, moved to HSE06's gap, without excitons, local fields, phonons or spin–orbit coupling", "program": "dft", "known_error": "In our tests on 54 crystals with direct gaps over 1.2 eV, it missed the refractive index measured below the gap by 3% on average, while Abbe numbers were about a quarter too high, and absorption near the edge was often only half the measured."}, "notes": ["The onsets rest on HSE06's gap, which is too narrow in such halides, and leave out excitons, which lower a real edge and so take back part of that error. In our tests on five, that gap lay from 1.5 eV under the measured edge of absorption to 0.3 above it.", "The remaining notes are on the crystal's structure and ground state.", "The gap of a halide in r²SCAN+rVV10 is typically 25 to 35% too narrow, by our tests."], "structure": {"cell": {"a": 10.406}, "sites": [["Cs", "8c", 0.25, 0.25, 0.25], ["Na", "4a", 0, 0, 0], ["Sc", "4b", 0.5, 0.5, 0.5], ["Cl", "24e", 0.2613, 0, 0]], "relaxed_in": "r²SCAN+rVV10", "starting_structure": "a calculated one from the Materials Project"}, "values": {"refractive_index_at_long_wavelengths": 1.71, "electronic_permittivity": 2.93, "refractive_index_at_589_nm": 1.74, "abbe_number": 39, "onset_of_direct_absorption_at_1_per_μm_eV": 5.66, "onset_above_band_gap_eV": 0.12, "onset_of_direct_absorption_at_10_per_μm_eV": 5.83, "direct_absorption_at_589_nm_per_μm": 0, "efficiency_of_an_ideal_solar_cell_0.5_μm_thick_by_direct_absorption_percent": 0.0}, "ground_state": {"method": "r²SCAN+rVV10", "program": "dft", "energy_above_hull_meV_per_atom": 0, "magnetic_order": "none"}, "notes_on_the_results": {"notes": ["Every transition is moved up by 1.14 eV, which makes the least direct gap 5.54 eV, as in HSE06. That is also its band gap.", "The transition across r²SCAN+rVV10's least direct gap, at Γ, is forbidden or nearly so: its Kane energy 2|p|²/m is under 0.01 eV. The first transition at that point whose mean Kane energy is 1 eV or more lies 0.23 eV higher.", "Up to 13 eV, the mean ε₂, smoothed by 0.1 eV, has 6 peaks, of which the lowest in energy and the most prominent are 3.3 at 6.2 eV, 2.1 at 7.6 eV, 3.3 at 8.7 eV and 3.5 at 9.8 eV."]}, "run_times": {"this_property": ["HSE06 single point with band energies (10 atoms, 16 k-points, bands at 2 k-points): 8 s on 16 vCPUs (Intel Xeon).", "r²SCAN+rVV10 single point with independent-particle optics (10 atoms, 4×4×4 k-mesh, 96 bands, k·p interpolation between the k-points): 37 s on 4 vCPUs (Intel Xeon).", "r²SCAN+rVV10 single point with independent-particle optics (10 atoms, 4×4×4 k-mesh, 1 k-point for the optics, 30 empty bands): 14 s on 4 vCPUs (Intel Xeon).", "Together these used 5.5 vCPU-minutes."]}}